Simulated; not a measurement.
{"formula": "ZrO2", "space_group": "Pnma", "property": "electric field gradients and quadrupole couplings", "method": {"name": "r²SCAN", "program": "dft", "known_error": "In our tests on 74 crystals, 83 quadrupole couplings of various elements lay typically 10% from the measured ones, and within 25% four times in five, though small ones can be far off."}, "notes": ["The gradients are for atoms at rest. Vzz is the tensor's principal value of largest size. A coupling is the size of eQVzz/h, for the isotope's tabulated quadrupole moment Q (Stone, IAEA, INDC(NDS)-0833, 2021). A site's number counts its element's sites in the structure's order.", "The remaining notes are on the crystal's structure and ground state.", "A real form can lie above another if it is made at high pressure or temperature. DFT can also misrank two forms, as r²SCAN puts rutile above anatase, and hcp Co above bcc.", "The gap in r²SCAN is typically 20 to 30% too narrow, by our tests."], "values": {"sites": {"Zr": {"Vzz_1e21_V_per_m2": -1.44, "asymmetry": 0.18, "isotope": "91Zr", "quadrupole_coupling_size_MHz": 6.11, "highest_NQR_line_MHz": 1.82}, "O1": {"Vzz_1e21_V_per_m2": -1.5, "asymmetry": 0.21, "Vzz_axis": "at 56° to its shortest bond (to Zr)", "isotope": "17O", "quadrupole_coupling_size_MHz": 0.93, "highest_NQR_line_MHz": 0.277}, "O2": {"Vzz_1e21_V_per_m2": 1.32, "asymmetry": 0.69, "Vzz_axis": "towards a neighbouring Zr", "isotope": "17O", "quadrupole_coupling_size_MHz": 0.819, "highest_NQR_line_MHz": 0.228}}}, "structure": {"cell": {"a": 7.677, "b": 3.446, "c": 5.418}, "sites": [["Zr", "4c", 0.1693, 0.25, 0.1446], ["O", "4c", 0.3565, 0.25, 0.8703], ["O", "4c", 0.3901, 0.25, 0.392]], "relaxed_in": "r²SCAN", "starting_structure": "a calculated one from the Alexandria database"}, "ground_state": {"method": "r²SCAN", "program": "dft", "energy_above_hull_meV_per_atom": 27, "magnetic_order": "none"}, "notes_on_the_results": {"notes": ["By Löwdin's projections, O1's p orbital along the axis of Vzz holds 1.70 electrons, and the two across it 1.64 each on average; O2's p orbital along the axis of Vzz holds 1.65 electrons, and the two across it 1.69 each on average. These counts move charge from anions to cations, so they compare only between sites with like neighbours, and to about 0.03 electron. In our tests an imbalance of under 0.2 electron followed the gradient poorly.", "The remaining notes are on the crystal's structure and ground state.", "The crystal lies 27 meV per atom above another structure of this formula, a measured one (COD 2300296) in space group P2_1/c."]}, "run_times": {"this_property": ["r²SCAN single point with electric field gradients (12 atoms, 280 k-points): 11 s on 4 vCPUs (AMD EPYC).", "r²SCAN single point (12 atoms, 280 k-points): 15 s on 4 vCPUs (AMD EPYC).", "Together these used 1.7 vCPU-minutes."]}}